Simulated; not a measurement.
{"formula": "W2MoTe4Se2", "space_group": "P3m1", "property": "Bader charges", "method": {"name": "r²SCAN+rVV10, with Bader's analysis of the density", "program": "our DFT code", "known_error": "In our tests on over 100 crystals, our DFT code's and VASP's mean charges of an element differed by 0.01 e in the median, and by about 0.3 e at most, in perchlorates, where our DFT code's match a calculation with all the electrons."}, "notes": ["Sites are numbered by element in the order of the structure's list, and are given only where an element's atoms differ by 0.05 e or more.", "A Bader charge is not an oxidation state: in a salt it's usually smaller, and in an alloy it also counts how the atoms share the space.", "Our own script averages the atoms' charges, and gives any maximum of the density on a bond between two like atoms of a non-metal or metalloid to those atoms.", "The values leave out spin–orbit coupling.", "The remaining notes are on the crystal's structure and ground state.", "The ground state's two gaps alone don't show whether spin–orbit coupling has inverted the bands.", "With spin–orbit coupling a gap in r²SCAN+rVV10 is usually too narrow, unless the bands are inverted, so it needn't be nearer the real one than the gap without."], "caution": "The crystal's structure or ground state is in some doubt; see the notes after the results.", "structure": {"cell": {"a": 3.451, "c": 21.481}, "sites": [["W", "1a", 0, 0, 0], ["W", "1b", "1/3", "2/3", 0.3173], ["Mo", "1a", 0, 0, 0.652], ["Te", "1a", 0, 0, 0.2319], ["Te", "1a", 0, 0, 0.4027], ["Te", "1b", "1/3", "2/3", 0.5668], ["Te", "1b", "1/3", "2/3", 0.7371], ["Se", "1b", "1/3", "2/3", 0.0752], ["Se", "1b", "1/3", "2/3", 0.9248]], "relaxed_in": "r²SCAN+rVV10", "starting_structure": "a calculated one from the Alexandria database"}, "values": {"mean_charges_e": {"W": 0.96, "Mo": 0.65, "Te": -0.33, "Se": -0.62}, "charges_of_unlike_sites_e": {"W1": 1.22, "W2": 0.7}, "mean_basin_volumes_Å3": {"W": 15.8, "Mo": 15.7, "Te": 30.0, "Se": 27.2}}, "ground_state": {"method": "r²SCAN+rVV10", "program": "our DFT code", "energy_above_hull_meV_per_atom": 51, "magnetic_order": "none"}, "notes_on_the_results": {"notes": ["The remaining notes are on the crystal's structure and ground state.", "In r²SCAN+rVV10, a gap as narrow as this crystal's is often half the real one, or less."]}, "run_times": {"this_property": ["Our DFT code, r²SCAN+rVV10 single point with Bader charges (9 atoms, 225 k-points): 44 s on 4 vCPUs (AMD EPYC)."]}}